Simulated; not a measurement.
{"formula": "Ac2Sc2Si2C", "space_group": "I4/mmm", "property": "relaxed structure and formation energy", "method": {"name": "r²SCAN", "program": "dft", "known_error": "On alloys and other crystals with few anions or none in our tests, it missed measured formation enthalpies by 0.05 eV per atom and volumes by 1.5% on average."}, "notes": ["A learned potential took the relaxation's first steps, and DFT finished it. No distortion of lower symmetry was looked for, except any that an order of spins or orbitals brings, so the crystal may be unstable against one.", "The values with spin–orbit coupling rest on a further run, with no atom moved. All the others leave it out.", "The hull is built from a list of measured and predicted phases of these elements, in the same method. Most of those were relaxed by a learned potential and then loosely by DFT, which in a few left the potential's cell as it was.", "In our tests the cohesive energies of 22 transition metals missed by 0.4 eV per atom on average, and a compound carries its elements' errors in proportion.", "The states at the Fermi level are averaged over about 0.1 eV.", "Our list of phases has no other structure of this formula, so none was compared.", "Actinium has no stable isotope, so this crystal is radioactive."], "values": {"formation_energy_eV_per_atom": -0.772, "energy_above_hull_meV_per_atom": 0, "cohesive_energy_eV_per_atom": 5.35, "band_gap_eV": 0.0, "states_at_fermi_level_per_eV_per_atom": 0.07, "unenhanced_sommerfeld_coefficient_mJ_per_K2_per_mol_of_atoms": 0.17, "density_g_per_cm3": 5.96, "volume_Å3_per_atom": 24.38, "magnetic_order": "none", "formation_energy_with_spin_orbit_eV_per_atom": -0.773, "band_gap_with_spin_orbit_eV": 0.0, "states_at_fermi_level_with_spin_orbit_per_eV_per_atom": 0.07, "dimensions_of_bonding": 3, "is_polar": false, "nearest_neighbours_Å": {"Sc–C": 2.27, "Ac–C": 2.72, "Sc–Si": 3.0}, "neighbours": {"Ac": "1 C at 2.72 Å, 5 Si (4 at 3.29 and 1 at 3.62 Å) and 4 Sc at 3.54 Å", "Sc": "2 C at 2.27 Å (180° apart), 4 Si at 3.00 Å, 4 Sc at 3.21 Å and 4 Ac at 3.54 Å", "Si": "4 Sc at 3.00 Å and 5 Ac (4 at 3.29 and 1 at 3.62 Å)", "C": "4 Sc at 2.27 Å and 2 Ac at 2.72 Å [CSc₄Ac₂ octahedron]"}, "shortest_distances_of_other_pairs_Å": {"Si–Si": 3.93}, "lowest_mixture_of_other_formulas": [{"formula": "Ac4Si3", "space_group": "I-43d", "share_of_atoms": 0.5, "formation_energy_eV_per_atom": -0.654, "structure_is_by_analogy": true}, {"formula": "Sc3SiC", "space_group": "Pm-3m", "share_of_atoms": 0.357, "formation_energy_eV_per_atom": -0.78, "structure_is_by_analogy": true}, {"formula": "Sc15C19", "space_group": "P4/mnc", "share_of_atoms": 0.078, "formation_energy_eV_per_atom": -0.563, "structure_is_from": "the Materials Project"}, {"formula": "Sc4C3", "space_group": "I-43d", "share_of_atoms": 0.065, "formation_energy_eV_per_atom": -0.641, "structure_is_from": "the Materials Project"}], "energy_above_that_mixture_meV_per_atom": -81}, "structure": {"cell": {"a": 4.534, "c": 16.599}, "sites": [["Ac", "4e", 0, 0, 0.1638], ["Sc", "4c", 0, 0.5, 0], ["Si", "4e", 0, 0, 0.3816], ["C", "2a", 0, 0, 0]], "relaxed_in": "r²SCAN", "before_relaxation": {"source": "a guess, made by putting other elements into another crystal's structure, and relaxing or resizing it with learned potentials", "space_group": "I4/mmm", "cell": {"a": 4.519, "c": 16.415}, "sites": [["Ac", "4e", 0, 0, 0.1666], ["Sc", "4c", 0, 0.5, 0], ["Si", "4e", 0, 0, 0.3815], ["C", "2a", 0, 0, 0]]}}, "notes_on_the_results": {"notes": ["The formation energy is relative to fcc Ac, hcp Sc (ferromagnetic in r²SCAN, unlike the real metal; the moments lower that metal by about 40 meV per Sc atom), diamond Si and graphite.", "The relaxed crystal is itself among the listed phases, one built by analogy with a form of Y₂Sc₂Si₂C.", "No lower state came from starting with parallel spins.", "It has no gap, as the valence and conduction bands overlap, by at least 0.39 eV.", "With spin–orbit coupling it has no gap, as the valence and conduction bands overlap by at least 0.38 eV. Without it there is none, as they overlap by at least 0.39 eV. The two overlaps come from different k-points, so a change in them needn't all be the coupling's."]}, "run_times": {"relaxation_and_ground_state": ["The learned potential PET-MAD, first guess at the structure, which DFT may not use (7 atoms): 12 s on 4 vCPUs (Intel Xeon).", "r²SCAN single point, 5 runs (7 atoms): from 11 s (243 k-points, light settings) to 40 s (243 k-points, spin-polarised, light settings) on 4 vCPUs (Intel Xeon), summing to 2.2 min.", "r²SCAN relaxation (7 atoms, 243 k-points, 6 steps): 64 s on 4 vCPUs (Intel Xeon).", "r²SCAN single point with band energies, 3 runs (7 atoms, 243 k-points): from 14 s (bands at 10 k-points) to 34 s (bands at 128 k-points) on 4 vCPUs (Intel Xeon), summing to 67 s.", "r²SCAN single point with band energies (7 atoms, 243 k-points, bands at 389 k-points): 16 s on 16 vCPUs (Intel Xeon).", "r²SCAN single point with density of states (7 atoms, 147 k-points, 1,176-point k-mesh for the density of states): 27 s on 4 vCPUs (Intel Xeon).", "r²SCAN+SOC single point with density of states (7 atoms, 147 k-points, 1,176-point k-mesh for the density of states): 66 s on 16 vCPUs (Intel Xeon).", "r²SCAN+SOC single point with band energies (7 atoms, 147 k-points, bands at 11 k-points): 28 s on 16 vCPUs (Intel Xeon).", "Together these used 49 vCPU-minutes."]}}